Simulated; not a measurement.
{"formula": "Bi3PoCl7", "space_group": "P3m1", "property": "orbital make-up of the electronic states", "method": {"name": "r²SCAN+rVV10, with Löwdin's projections of the states", "program": "our DFT code", "known_error": "In our tests on 61 crystals, our DFT code and VASP agreed within 0.05 eV on a centre and 1 point on a share nine times in ten, but another choice of orbitals often changes a share by 10 to 60% of itself, and typically moves a centre by 0.1 eV, or by 0.3 for an early metal's d and 0.7 for a metal's p."}, "notes": ["Our DFT code projects the states on free atoms' orbitals, made orthogonal by Löwdin's method, and our own script averages over energy, so counts and shares are approximate.", "A shell's centre is the mean energy of the middle 80% of its filled states, over all its element's atoms, and its marks are the means around their 10% and 90% points. Its count includes its share of the bonds, so a formally empty shell has one too.", "Energies are from the valence-band top, and states are counted down to −17 eV. A shell may have gaps between its marks, so its centre is a mean and needn't be a level. Weight in a distant band can pull a mark far out, and the centre too.", "The shares of the highest filled and the lowest empty state are means over any states that are degenerate with them. Those within 0.3 eV can differ, since a flatter band nearby can outweigh that state.", "The rest of the states lies in shells that aren't named, such as most elements' outer s, or in no orbital, as between the atoms.", "These states are calculated without spin–orbit coupling, which would split Bi 6p and Po 6p, and could mix or swap the make-up of the band edges.", "The remaining notes are on the crystal's structure and ground state.", "Nearly all the compounds of Po from which the hull is built are copies of like elements' compounds, so a missing competing phase is likelier than usual.", "Without spin–orbit coupling, the gap in r²SCAN+rVV10 of a compound of Pb, Bi or Po can be far wider than the real one, as it is in PbTe and Bi₂Te₃.", "With spin–orbit coupling a gap in r²SCAN+rVV10 is usually too narrow, so it needn't be nearer the real one than the gap without."], "structure": {"cell": {"a": 8.165, "c": 6.292}, "sites": [["Bi", "3d", 0.1652, 0.8348, 0], ["Po", "1a", 0, 0, 0.3189], ["Cl", "1b", "1/3", "2/3", 0.7229], ["Cl", "3d", 0.4906, 0.5094, 0.2331], ["Cl", "3d", 0.8371, 0.1629, 0.7637]], "relaxed_in": "r²SCAN+rVV10", "starting_structure": "a guess, made by putting other elements into another crystal's structure, with its cell estimated from like compounds, by learned potentials and a fit to DFT's volumes"}, "values": {"filled_shells": {"Bi 6s": {"electrons_per_atom": 2.0, "centre_eV": -9.57, "lower_mark_eV": -12.9, "upper_mark_eV": -2.9}, "Bi 6p": {"electrons_per_atom": 2.0, "centre_eV": null, "lower_mark_eV": null, "upper_mark_eV": -1.0}, "Po 6p": {"electrons_per_atom": 4.1, "centre_eV": -0.97, "lower_mark_eV": -4.2, "upper_mark_eV": -0.1}, "Cl 3p": {"electrons_per_atom": 5.4, "centre_eV": -2.45, "lower_mark_eV": -4.0, "upper_mark_eV": -1.3}}, "shares_within_0.3_eV_of_the_valence_band_top_percent": {"Po 6p": 44, "Cl 3p": 36, "Bi 6p": 10, "Bi 6s": 8, "the rest": 2}, "shares_within_0.3_eV_of_the_conduction_band_bottom_percent": {"Bi 6p": 68, "Cl 3p": 13, "Po 6p": 8, "the rest": 11}, "shares_of_the_highest_filled_state_percent": {"Po 6p": 42, "Cl 3p": 39, "Bi 6p": 9, "Bi 6s": 8, "the rest": 2}, "shares_of_the_lowest_empty_state_percent": {"Bi 6p": 68, "Cl 3p": 13, "Po 6p": 5, "the rest": 14}}, "ground_state": {"method": "r²SCAN+rVV10", "program": "our DFT code", "energy_above_hull_meV_per_atom": 50, "magnetic_order": "none"}, "notes_on_the_results": {"notes": ["Part of Bi 6p lies far down, among the s bands, which pull its lower mark down to −13.1 eV, and can pull its centre too, which comes out at −4.22 eV, so neither is given as a value."]}, "run_times": {"this_property": ["Our DFT code, r²SCAN+rVV10 single point with density of states (11 atoms, 4×4×4 k-mesh, 576-point k-mesh for the density of states): 21 s on 16 vCPUs (AMD EPYC)."]}}